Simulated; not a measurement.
{"formula": "FeH10C8O12", "space_group": "P-1", "property": "band gap and magnetic moments under pressure", "method": {"name": "r²SCAN+U+rVV10 (U = 2.5 eV on Fe), from cells of slightly less and more volume with the shape and atoms relaxed, at 0 K", "program": "dft", "known_error": "In our tests of r²SCAN on nine mostly stiff crystals without moments, the gap's dE/d ln V was on average 1.0 eV from the measured one and its dE/dP 7 meV per GPa, though a soft crystal's error per GPa can be many times that, and those tests say nothing of a magnet's slopes."}, "notes": ["Its molecules, chains or layers are only weakly bound to one another, so the modulus, and any slope per GPa, is rough.", "The remaining notes are on the crystal's structure and ground state.", "In our tests on oxides, the gap in r²SCAN with a U missed measured ones by 0.5 eV on average, and was about as often too wide as too narrow.", "r²SCAN+U+rVV10 can choose the wrong magnetic order, or give one to a crystal that really has none."], "caution": "The crystal's structure or ground state is in some doubt; see the notes after the results.", "values": {"gap_slope_with_pressure_meV_per_GPa": -154, "gap_slope_with_log_volume_eV": 3.61, "least_direct_gap_slope_with_log_volume_eV": 3.57, "log_moment_slope_with_log_volume": -0.03, "hydrostatic_bulk_modulus_GPa": 23.4}, "structure": {"cell": {"a": 5.064, "b": 7.255, "c": 8.744, "alpha": 65.12, "beta": 76.65, "gamma": 75.45}, "sites": [["Fe", "1a", 0, 0, 0], ["H", "1b", 0, 0, 0.5], ["H", "1g", 0, 0.5, 0.5], ["H", "2i", 0.0998, 0.3822, 0.8551], ["H", "2i", 0.1837, 0.2981, 0.0358], ["H", "2i", 0.2339, 0.8301, 0.2807], ["H", "2i", 0.4635, 0.7833, 0.1375], ["C", "2i", 0.3287, 0.3173, 0.281], ["C", "2i", 0.365, 0.7973, 0.5667], ["C", "2i", 0.3693, 0.3327, 0.436], ["C", "2i", 0.3975, 0.818, 0.7201], ["O", "2i", 0.1408, 0.3794, 0.1929], ["O", "2i", 0.1829, 0.8749, 0.4664], ["O", "2i", 0.2024, 0.2607, 0.9362], ["O", "2i", 0.2269, 0.4152, 0.5374], ["O", "2i", 0.2648, 0.9172, 0.8067], ["O", "2i", 0.2624, 0.8084, 0.1744]], "relaxed_in": "r²SCAN+U+rVV10 (U = 2.5 eV on Fe)", "starting_structure": "a measured one from the Crystallography Open Database"}, "ground_state": {"method": "r²SCAN+U+rVV10", "program": "dft", "energy_above_hull_meV_per_atom": 195, "band_gap_eV": 2.23, "magnetic_order": "ferromagnetic", "kind_of_order_is_decided_in_this_method": false}, "notes_on_the_results": {"notes": ["With 2% less and more volume (steps of 0.02 in ln V), and the shape and atoms relaxed, in the same magnetic order, the pressure changes by +0.50 and −0.43 GPa, which is a bulk modulus of 23.4 GPa. Each 1% of volume changes a by 0.29%, b by 0.45% and c by 0.14%, and the angles too.", "The r²SCAN+U+rVV10 gap changes by −74 meV when squeezed and by +71 meV when stretched, so dE/d ln V is 3.61 eV and dE/dP is −154.5 meV per GPa.", "The least direct gap changes by −73 meV when squeezed and by +70 meV when stretched, so its dE/d ln V is 3.57 eV and its dE/dP is −152.6 meV per GPa.", "The integral of the spin density's size, which is 0.13 μB per atom, changes by +0.06% when squeezed and by −0.05% when stretched, so d ln m/d ln V is −0.03. The net moment doesn't change.", "The remaining notes are on the crystal's structure and ground state.", "Its volume ends 5% smaller than in the measured structure from which it began. The calculation leaves out thermal and zero-point expansion.", "The magnetic order is undecided, since the lowest states are too close to rank with confidence."]}, "run_times": {"this_property": ["r²SCAN+U+rVV10 relaxation in a fixed cell, 9 runs (31 atoms, 160 k-points, spin-polarised): from 37 s (1 step) to 2.3 min (7 steps) on 16 vCPUs (AMD EPYC), summing to 15 min.", "r²SCAN+U+rVV10 single point with band energies, 3 runs (31 atoms, 160 k-points, bands at 84 k-points, spin-polarised): 36 to 41 s each on 16 vCPUs (AMD EPYC), summing to 1.9 min.", "Together these used 4.4 vCPU-hours."]}}